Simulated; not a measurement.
{"formula": "Cs4Ca3H10", "space_group": "I4/mmm", "property": "band gap", "method": {"name": "HSE06, without phonons or spin–orbit coupling, but for the values that name the coupling", "program": "dft", "known_error": "In our tests on crystals other than halides to which it gave 4 to 6 eV, HSE06 missed 14 measured band gaps by 0.4 eV on average, nearly always too narrow, and 28 edges of absorption by as much, either way."}, "notes": ["Coordinates of k are in the reciprocal axes of the conventional cell."], "values": {"band_gap_eV": 4.1, "gap_type": "direct", "valence_top_at": "zone-boundary point k = (0.5, 0, 0.5)", "conduction_bottom_at": "zone-boundary point k = (0.5, 0, 0.5)", "least_direct_gap_eV": 4.1, "band_gap_with_spin_orbit_eV": 4.1}, "structure": {"cell": {"a": 4.598, "c": 33.935}, "sites": [["Cs", "4e", 0, 0, 0.2966], ["Cs", "4e", 0, 0, 0.4321], ["Ca", "2a", 0, 0, 0], ["Ca", "4e", 0, 0, 0.136], ["H", "4c", 0, 0.5, 0], ["H", "4e", 0, 0, 0.0678], ["H", "4e", 0, 0, 0.2034], ["H", "8g", 0, 0.5, 0.1362]], "relaxed_in": "r²SCAN", "starting_structure": "a calculated one from the Alexandria database"}, "ground_state": {"method": "r²SCAN", "program": "dft", "energy_above_hull_meV_per_atom": 4, "band_gap_eV": 3.46, "magnetic_order": "none"}, "notes_on_the_results": {"notes": ["Spin–orbit coupling doesn't change the gap in r²SCAN on this structure, and so is taken not to change HSE06's."]}, "run_times": {"this_property": ["HSE06 single point with band energies (17 atoms, 25 k-points, bands at 4 k-points): 10 s on 16 vCPUs (AMD EPYC).", "r²SCAN+SOC single point with band energies (17 atoms, 25 k-points, with a search for the band edges over many further k-points): 9 s on 16 vCPUs (AMD EPYC).", "Together these used 5.1 vCPU-minutes.", "Of these, the runs added for a study of the band edges with spin–orbit coupling (methods run: r²SCAN+SOC) used 2.4 vCPU-minutes.", "A calculation may also rest on runs that weren't added for it."]}}